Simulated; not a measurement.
{"what": "The least recoil energy that knocks WO₂ off a surface, as in sputtering and in the ion step of plasma atomic layer etching", "surface": "bare W(110), then modified (added O: 6 in the cell, or 7.1 per nm²)", "kick": "It's given to the group WO₂, led by its W, with ligands that it shared with its neighbours, along the outward normal. All its atoms get the same velocity, whereas a real collision usually hits one. Of a recoil of the W alone, only 85% would be the motion of the group as a whole, so its threshold could be quite different.", "series": "Other records change the material, its ending, the modifier, its coverage, the kicked atoms or the angle.", "method": "Born–Oppenheimer molecular dynamics in plane-wave PAW DFT, with r²SCAN in VASP, a cutoff of 400 eV and no dipole correction. It has a shifted 2×2 mesh, Gaussian smearing of 0.2 eV, whose free energy it follows, and the PAW files O and W.", "search": "The kicked atoms are given one common velocity, and the rest start still, at 0 K. Velocity Verlet moves them on VASP's forces, with no thermostat and a time step that keeps each move under about 0.1 Å. As bonds stretch, the electrons are solved again from spin-polarised starts, and a lower state is taken. A trial near the threshold then goes back to about where that state became the lower. The energy that it still gains is added to the outward motion of the kicked atoms and their ligands. A trial ends once the leading atom has turned back, or has come clear, with whatever it carries, by 2.5 Å more than the covalent radii's sum and at least 4 Å, or by 0.8 Å less once it's over the whole slab and pulled by under 0.2 eV/Å. One that does neither in 1.6 ps or 700 steps, or that nears the slab's next image, counts as not leaving. One that is clear counts as leaving if it has energy to spare. That is its kinetic energy along the normal, less the binding that remains and the numerical drift of the total energy, of which a hot molecule, or one with atoms that weren't kicked, is charged only its rise's share. The binding comes from the slab and the fragment calculated apart, each neutral and as it stands. Kicks are tried until one that takes it off and one that doesn't lie within 6%. That assumes that a stronger kick never does less, which can fail where the atom runs into others or can take them with it. Where that seemed likely, a weaker kick was tried too.", "limits": "This is one site and one direction, and counts only the first flight. What leaves is taken to be neutral, and the electrons stay in their lowest state that was found. Their total spin is free to change, which a real flight may be too quick for, and would then cost more. There are no vibrations, which would spread the threshold, and no spin–orbit coupling, which would lower it for a heavy open-shell atom. It isn't the ion energy at which sputtering begins, since an ion passes on only part of its energy, and that has to be turned outwards.", "check_against_measurements": "Three thresholds in r²SCAN were checked against electron-beam damage. A threshold's largest part is the energy to free an atom, which was checked by 24 elements' cohesive energies, without zero-point or spin–orbit terms. In r²SCAN those are a mean of 0.36 eV (6%) off, and the differences between elements 0.51 eV (25%), of which 94% have the right sign. The three thresholds meet the marks that were set beforehand, but those differences miss theirs, of 20%, so a comparison between elemental solids is rough. W's own cohesive energy is 8.06 eV, 9.4% under the measured one (Kittel, 2005). Its bonds to other elements weren't checked.", "slab": "W₆₀O₆, over 85 Å². The slab was cut from the bulk crystal, with 5 atomic layers. The lowest 2 are held at the bulk's places. The modified layer is the lowest, in r²SCAN+rVV10 in our DFT code, of those that learned potentials proposed after 11,286 trial structures. A plasma leaves a layer that is less ordered, and often thicker. Its lattice is r²SCAN+rVV10's, from our DFT code. Its free atoms were relaxed in r²SCAN in VASP, to a largest force of 0.03 eV/Å.", "threshold_in_r²SCAN": {"eV": 13.4, "between_eV": [13.15, 13.58], "found": "as the middle of those two kicks, to within 1.6%", "the_W_leaves_just_above_it_as": "W"}, "the_kicked_atoms": {"about": "In r²SCAN, before the kick. Bonds are judged by distance, up to 1.25 times the covalent radii's sum, but none is counted between a compound's cations, and only one for an H on a non-metal. Bader's charges scatter by about 0.1 e between like atoms.", "kicked_mass_Da": 215.8, "depth_of_the_W_under_the_highest_atom_Å": 1.15, "bonds_to_the_rest_Å": {"W–W": [2.61, 2.7, 2.74, 2.74, 2.76, 2.87, 3.12, 3.15, 3.18, 3.19], "O–W": [2.05, 2.05, 2.05, 2.07]}, "bonds_within_the_group_Å": {"W–O": [2.05, 2.07]}, "Bader_charges_e": {"the_kicked_W": 0.57, "the_whole_group": -1.51, "mean_of_the_atoms_that_hold_it": {"W": 0.27}}}, "frozen_removal_energy": {"about": "The energy to take the kicked atoms far away with every atom frozen, theirs and the slab's, as single points on the r²SCAN structure. The slab and the free atoms are each neutral, and each the lowest that a few starting spins led to. The other methods start from r²SCAN's electronic states, and only rVV10 has long-range dispersion. Nothing relaxes, so it's more than a desorption energy.", "eV": {"r²SCAN": 16.32, "r²SCAN+rVV10": 16.89, "PBEsol": 16.65, "RPBE": 13.72}, "the_methods": "agree that it costs energy", "spread_eV": 3.17, "spread_%_of_r²SCAN's": 19.4, "moments_in_r²SCAN_μB": {"free WO₂": 2, "the slab that is left": 0.0}}, "trials_in_r²SCAN": [{"kick_eV": 12.74, "outcome": "the W turned back", "kicked_atoms_that_the_W_left_behind": ["O"], "after_fs": 276, "steps_calculated": 94, "highest_rise_of_the_group's_centre_Å": 3.29, "gained_by_changes_of_spin_state_eV": 0.01, "drift_of_the_total_energy_%_of_the_kick": 0.2}, {"kick_eV": 13.15, "outcome": "the W turned back", "kicked_atoms_that_the_W_left_behind": ["O"], "after_fs": 341, "steps_calculated": 116, "highest_rise_of_the_group's_centre_Å": 3.85, "gained_by_changes_of_spin_state_eV": 0.01, "drift_of_the_total_energy_%_of_the_kick": 0.4}, {"kick_eV": 13.58, "outcome": "W leaves", "kicked_atoms_that_the_W_left_behind": ["O", "O"], "after_fs": 376, "steps_calculated": 128, "highest_rise_of_the_group's_centre_Å": 5.08, "kinetic_energy_along_the_normal_eV": 0.19, "binding_that_remains_eV": 0.18, "spare_eV": 0.0, "gained_by_changes_of_spin_state_eV": 0.01, "drift_of_the_total_energy_%_of_the_kick": 0.0}, {"kick_eV": 14.48, "outcome": "W leaves", "kicked_atoms_that_the_W_left_behind": ["O", "O"], "after_fs": 290, "steps_calculated": 104, "highest_rise_of_the_group's_centre_Å": 5.27, "kinetic_energy_along_the_normal_eV": 0.94, "binding_that_remains_eV": 0.17, "spare_eV": 0.74, "gained_by_changes_of_spin_state_eV": 0.01, "drift_of_the_total_energy_%_of_the_kick": 0.2}, {"kick_eV": 16.45, "outcome": "W leaves", "kicked_atoms_that_the_W_left_behind": ["O", "O"], "after_fs": 221, "steps_calculated": 84, "highest_rise_of_the_group's_centre_Å": 4.65, "kinetic_energy_along_the_normal_eV": 1.86, "binding_that_remains_eV": 0.18, "spare_eV": 1.65, "gained_by_changes_of_spin_state_eV": 0.01, "drift_of_the_total_energy_%_of_the_kick": 0.2}, {"kick_eV": 21.24, "outcome": "W leaves", "kicked_atoms_that_the_W_left_behind": ["O", "O"], "after_fs": 181, "steps_calculated": 82, "highest_rise_of_the_group's_centre_Å": 4.9, "kinetic_energy_along_the_normal_eV": 3.26, "binding_that_remains_eV": 0.18, "spare_eV": 3.06, "gained_by_changes_of_spin_state_eV": 0.04, "drift_of_the_total_energy_%_of_the_kick": 0.1}, {"kick_eV": 23.15, "outcome": "W leaves", "kicked_atoms_that_the_W_left_behind": ["O", "O"], "after_fs": 167, "steps_calculated": 75, "highest_rise_of_the_group's_centre_Å": 5.28, "kinetic_energy_along_the_normal_eV": 3.46, "binding_that_remains_eV": 0.27, "spare_eV": 3.18, "gained_by_changes_of_spin_state_eV": 0.02, "drift_of_the_total_energy_%_of_the_kick": 0.0}], "the_slowest_flight_that_left": {"about": "In r²SCAN, after the kick of 13.58 eV. The rise, the kinetic energy and the pull are along the normal, for the centre of mass of the kicked atoms with any ligands that hung on them, less any that have broken away. Their moment is that within the PAW spheres, which hold only part of it.", "columns": ["fs", "rise_Å", "kinetic_energy_eV", "the_cell's_potential_energy_eV", "pull_back_eV_per_Å", "moment_μB"], "rows": [[15.65, 0.52, 10.87, 2.23, 7.76, 0.0], [34.88, 1.07, 7.44, 4.06, 4.32, 0.0], [55.7, 1.57, 5.7, 5.53, 2.05, 1.98], [76.7, 2.03, 4.87, 6.71, 3.42, 2.63], [103.5, 2.51, 2.6, 9.46, 5.3, 2.88], [142.5, 3.01, 1.48, 10.61, 2.16, 4.21], [199.5, 3.5, 0.41, 11.45, 1.86, 4.39], [238.5, 4.03, 0.33, 11.37, 0.67, 4.45], [337.49, 4.5, 0.19, 11.55, -0.95, 4.53], [376.49, 5.08, 0.19, 11.3, 0.12, 4.53]], "hardest_pull_eV_per_Å": 7.76, "at_a_rise_of_Å": 0.52, "as_W_comes_clear": {"angle_from_the_normal_deg": 61, "kinetic_energy_of_its_sideways_motion_eV": 0.64, "kinetic_energy_of_the_slab_eV": 1.45, "largest_move_of_an_atom_of_the_slab_Å": 0.19}}, "tests_of_the_method": {"The frozen removal energy in r²SCAN on a shifted 4×4 mesh": {"eV": 16.5, "difference_eV": 0.17, "difference_%": 1.1}}, "structure": {"about": "In Å, with atoms counted from 0.", "cell": [[10.485, 0.0, 0.0], [-3.813, 8.088, 0.0], [0.0, 0.0, 24.1]], "symbols": ["W", "W", "W", "W", "W", "W", "W", "W", "W", "W", "W", "W", "W", "W", "W", "W", "W", "W", "W", "W", "W", "W", "W", "W", "W", "W", "W", "W", "W", "W", "W", "W", "W", "W", "W", "W", "W", "W", "W", "W", "W", "W", "W", "W", "W", "W", "W", "W", "W", "W", "W", "W", "W", "W", "W", "W", "W", "W", "W", "W", "O", "O", "O", "O", "O", "O"], "positions": [[-0.477, 4.718, 2.0], [0.0, 7.414, 2.0], [1.43, 0.674, 2.0], [1.906, 3.37, 2.0], [2.383, 6.066, 2.0], [4.289, 2.022, 2.0], [4.766, 4.718, 2.0], [5.242, 7.414, 2.0], [6.672, 0.674, 2.0], [7.149, 3.37, 2.0], [-2.86, 6.066, 2.0], [-0.953, 2.022, 2.0], [0.953, 5.392, 4.235], [5.242, 0.0, 4.235], [2.86, 1.348, 4.235], [3.336, 4.044, 4.235], [3.813, 6.74, 4.235], [5.719, 2.696, 4.235], [6.196, 5.392, 4.235], [0.0, 0.0, 4.235], [8.102, 1.348, 4.235], [-1.906, 4.044, 4.235], [-1.43, 6.74, 4.235], [0.477, 2.696, 4.235], [2.388, 6.076, 6.473], [6.677, 0.684, 6.473], [4.295, 2.014, 6.468], [4.772, 4.71, 6.468], [5.248, 7.406, 6.468], [7.154, 3.38, 6.473], [-2.854, 6.076, 6.473], [1.435, 0.684, 6.473], [-0.947, 2.014, 6.468], [-0.471, 4.71, 6.468], [0.006, 7.406, 6.468], [1.911, 3.38, 6.473], [3.82, 6.717, 8.686], [8.109, 1.325, 8.686], [5.72, 2.678, 8.728], [6.197, 5.374, 8.728], [0.001, -0.018, 8.728], [-1.899, 4.021, 8.686], [-1.422, 6.717, 8.686], [2.867, 1.325, 8.686], [0.478, 2.678, 8.728], [0.954, 5.374, 8.728], [5.244, -0.018, 8.728], [3.343, 4.021, 8.686], [5.242, 7.457, 10.93], [-0.953, 2.066, 10.93], [7.203, 3.252, 10.883], [-2.806, 5.948, 10.883], [1.484, 0.556, 10.883], [-0.477, 4.761, 10.93], [0.0, 7.458, 10.93], [4.289, 2.066, 10.93], [1.96, 3.252, 10.883], [2.437, 5.948, 10.883], [6.726, 0.556, 10.883], [4.766, 4.762, 10.929], [5.534, 3.251, 12.076], [0.291, 3.251, 12.076], [6.487, 8.643, 12.076], [6.01, 5.947, 12.076], [5.057, 0.555, 12.076], [0.768, 5.947, 12.076]], "held_atoms": [0, 1, 2, 3, 4, 5, 6, 7, 8, 9, 10, 11, 12, 13, 14, 15, 16, 17, 18, 19, 20, 21, 22, 23], "kicked_atoms": [48, 63, 62], "direction_of_the_kick": [0, 0, 1], "moves_of_over_0.2_Å_by_the_end_of_the_trial_at_13.58_eV": {"W 48": [1.77, 1.32, 5.08]}}, "run_times": ["r²SCAN relaxation in VASP (66 atoms): 1,039 s on 32 vCPUs (AMD EPYC).", "single point in VASP (r²SCAN), 9 runs (63 to 66 atoms): 324 to 1,087 s each on 32 vCPUs (AMD EPYC, Intel Xeon).", "single points of a free atom or molecule in VASP, in several spin states (r²SCAN), 2 runs (1 to 3 atoms): 273 to 588 s each on 16 vCPUs (AMD EPYC).", "a leg of a r²SCAN trajectory in VASP, 19 runs (66 atoms): 1,213 to 9,974 s each on 32 vCPUs (AMD EPYC, Intel Xeon).", "single points in VASP (r²SCAN, r²SCAN+rVV10, PBEsol, RPBE), 2 runs (63 to 66 atoms): 350 to 461 s each on 32 vCPUs (AMD EPYC, Intel Xeon).", "single points of a free atom or molecule in VASP, in several spin states (r²SCAN, r²SCAN+rVV10, PBEsol, RPBE) (3 atoms): 377 s on 16 vCPUs (AMD EPYC).", "r²SCAN single point in VASP, with Bader's charges by critic2 (66 atoms): 303 s on 32 vCPUs (AMD EPYC)."]}